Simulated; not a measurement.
{"film": "amorphous In–Ga–Zn oxide (In:Ga:Zn = 1:4:1)", "defect": "an oxygen vacancy", "series": "Oxygen vacancies in amorphous In–Ga–Zn oxide (In:Ga:Zn = 1:4:1), from site to site", "method": "Plane-wave PAW DFT in our DFT code, at the one k-point (¼, ¼, ¼) and at the film's own fixed lattice. r²SCAN found the structures, with the middle of a smooth cutoff at 330 eV in the searches and then at 540 eV. HSE06, DD-PBE0 and HISS are single points at those structures, at 510 eV. DD-PBE0 has 1/ε∞ = 0.294 of exact exchange, by the film's calculated ε∞, and HISS is a double range-separated hybrid. An even number of electrons was relaxed without spin, and then tested for a lower magnetic state in r²SCAN, but in the hybrids only at saddles with a narrow gap. \"HSE06, relaxed\" is no single point, but has each structure converged again in HSE06. At each charge DFT relaxed starting structures about the site, and for a full shell that stayed there a learned potential proposed more. The lowest form at the site was taken, which needn't be the lowest in the cell. Where hops were searched, it then settled, step by step, into any lower minimum that it reaches with its electrons kept, either over less than 0.2 eV or, if that minimum is no hop away, by a way no higher than its lowest hop. Values are for the settled form unless they say otherwise. A vacancy lies at that O site of the perfect film which is left over when all O are matched to those by the least movement, so it can move while trapped electrons stay on some of the same metals. An ionised one often settles at another site, and its main level then includes that move. Annealing, which wasn't done, would let an ionised one find lower sites and the glass close up further about it, and so raise its levels. A formation energy has the Fermi level at the conduction edge, counts O from ½O₂ and H from ½H₂ at rest, and has Kumagai and Oba's correction for a charge's images. A level (q/q′) is the Fermi level at which those charges tie. Levels are counted from the same method's conduction edge in the perfect cell, with its atoms at rest, so a negative one is in the gap and a positive one in the band. That edge is at Γ, from a 2×2×2 mesh. Electrons that spread over more than a quarter of the atoms are the band's, and give no value. Atoms' shares and charges, lengths and harmonic wavenumbers are r²SCAN's. A free energy adds the ideal gas and three modes for each atom that comes or goes, and no other change in the film's vibrations or edges. To see whether the glass itself had relaxed, each full shell's form was undone, with any missing O put back in the best of up to 25 holes. A form one hop away wasn't, and may include such a gain. It's the end of one of the lowest few hops, and others may end lower. In, Ga and Zn count as bonded to O within 2.65, 2.35 and 2.5 Å, and to H within 2.45, 2.2 and 2.25. A bond to O is broken or made if it passes that by 0.15 Å on both sides. Coordinates are in Å from the O, the vacant site, the H or the middle of two H.", "film's_making": "The film is modelled by 8 cubic, periodic and stoichiometric cells of 174 atoms, with no surface and no hydrogen of their own. A learned potential cooled each from a melt, at 10 K/ps from 1,900 to 700 K, at no pressure. r²SCAN relaxed the cells to zero pressure, though a cube keeps a shear stress of about 1 GPa, and aged them: it put a vacancy (neutral, and +2) or a proton at each O, or a hydride beside each metal atom, relaxed, undid that and relaxed again, and kept any form that was over 0.04 eV lower with no O–O or metal–metal bond. A wider search can still find lower ones. A sputtered or ALD film isn't made so, and its structure may differ.", "known_errors": "At 34 sites r²SCAN's search was repeated with twice the effort and another seed. Of their 60 forms, 49 kept their energy within 0.05 eV. Seven came out lower, by up to 0.4 eV (about 30% of r²SCAN's gap), and four higher, by up to 0.75. Forms in five compositions were relaxed again in cells eight times as large, in r²SCAN at the lower cutoff and with no new search. Some bare vacancies then gave their electrons to the band, and fell by 0.4 to 1.5 eV (30% of r²SCAN's gap or more), so the small cell can hold forms that a film wouldn't. They were all three neutral ones whose filled level lay within 0.3 eV of the conduction edge, three of 13 from there to 0.7, and seven of nine at +1 within 0.6, but none of 13 deeper forms. With electrons kept at the defect, 39 levels moved by 0.05 eV (root mean square; 4% of that gap), and 81 formation energies by 0.06, but 20 others, in which more than five atoms move over 0.5 Å, by 0.18 (15%). At the same structures, 16 r²SCAN levels differed in VASP by 0.04 eV, and 40 formation energies by 0.07 (root mean squares; 3 and 5% of the gap). From each method's conduction edge, 29 levels lay on average 0.57 eV higher in r²SCAN than in the RPA with G₀W₀'s edge, and 0.40 higher in HSE06 (19 and 14% of G₀W₀'s gap). DD-PBE0's and HISS's differed from the RPA's by 2 and 5% of it (root mean squares), though their gaps are 17% wider. Where the ionised vacancy barely stays at its site, how far it settles depends on the search. ", "lab_check": "We found no measured thermodynamic level or formation energy of this defect in an amorphous film, so those and their trends with composition are unchecked. In crystalline ZnO, each method makes the vacancy deep, with no stable +1 charge, as is observed. Its filled level's depth there was 32% (1.0 eV) less than its absorption peak's energy in HSE06, which misses our bar of 0.8 eV, and 9 to 11% less in DD-PBE0 and HISS. With no bar set, 53 neutral vacancies' filled levels in amorphous InGaZnO₄ were compared with the mean optical depths of states in two sorts of transistor, which were put down to vacancies only by comparison with DFT. On average HSE06's were 17 and 31% too shallow, DD-PBE0's 36 and 13% too deep, and HISS's within 15%. HSE06's gap of amorphous InGaZnO₄ is 21% under measured ones, and DD-PBE0's and HISS's are 8 to 9% over.", "cell": {"atoms": "In12 Ga48 Zn12 O102", "side_Å": 13.08, "film's_density_g/cm³": 5.53}, "site": "cell 6, site 145 (Ga3), an O that was chosen at random, apart from its cell's others", "that_O_in_the_perfect_film": {"its_metals_(and_how_many_O_each_has)": "Ga at 1.80 Å (4 O), Ga at 1.81 Å (4 O), Ga at 2.03 Å (6 O)", "Bader_charge_e": -1.3, "electron's_potential_energy_over_the_mean_at_O_eV": 0.23, "atoms_within_3.5_Å_xyz": "O 0.00 0.00 0.00; Ga 1.25 0.78 -1.04; Ga -0.31 -1.79 -0.08; Ga -1.97 0.48 0.09; O -2.06 -1.33 -0.59; O -1.46 2.02 1.10; O -1.98 -0.35 2.06; O 1.71 2.45 -0.40; O 1.83 -0.34 -2.43; O 1.14 -2.79 -0.64; O 0.35 1.84 -2.44; O -2.50 1.37 -1.54; O 3.22 0.34 0.28; O -0.76 -2.97 1.30"}, "cell's_gap_eV": {"r²SCAN": 1.68, "HSE06": 2.82, "DD-PBE0": 3.96, "HISS": 3.75, "HSE06, relaxed": 2.9}, "calculated_static_permittivity_in_the_correction": 11.9, "charges": [{"charge": "+2", "starting_structures": "28, of which 2 went to another place or bonding", "has_settled_at_another_O_site": {"its_metals_(and_how_many_O_each_has)": "Ga at 1.87 Å (4 O), Ga at 1.91 Å (6 O), In at 2.02 Å (4 O)", "Bader_charge_e": -1.3, "electron's_potential_energy_over_the_mean_at_O_eV": 0.22}, "from_the_chosen_site_Å": 2.72, "film's_change": {"furthest_move": "O by 2.62 Å", "move_over_0.5_Å": "6 O, 2 Ga, 1 Zn and 1 In", "bonds_broken": "1 In–O, 4 Ga–O and 1 Zn–O", "bonds_made": "2 In–O, 5 Ga–O and 1 Zn–O"}, "atoms_within_3.5_Å_xyz": "In 0.92 1.57 -0.33; O 0.57 0.53 1.77; Ga -0.72 -1.80 -0.98; Ga -0.42 -0.99 2.23; O -1.16 2.04 -0.93; O -0.56 -2.36 0.96; O 1.27 -2.02 -1.09; O -2.53 -1.09 -0.51; O -1.00 -0.74 -2.56; O 2.71 0.39 -0.83; O -2.12 -0.06 2.36; In -2.55 0.67 -1.89; Ga 2.67 -1.15 -1.88; O 1.32 3.06 1.03", "formation_energy_eV": {"r²SCAN": 4.05, "HSE06": 4.55, "DD-PBE0": 5.67, "HISS": 5.88, "HSE06, relaxed": 4.61}, "of_which_the_images'_correction_in_r²SCAN_eV": 0.41, "formation_energy_at_the_chosen_site,_before_it_settles_eV": {"r²SCAN": 4.82, "HSE06": 5.37, "DD-PBE0": 6.49, "HISS": 6.74, "HSE06, relaxed": 5.44}}, {"charge": "+1", "starting_structures": "3, of which 1 gave electrons to the conduction band", "trapped_electrons": {"of_the_highest_filled_level": "Ga with 3 O has 25% (and gains 0.40 e), Ga with 4 O has 19% (and gains 0.33 e)", "closest_of_those_metals": "Ga–Ga at 2.92 Å, against 3.15 in the perfect film"}, "film's_change": {"furthest_move": "O by 0.60 Å", "move_over_0.5_Å": "2 O", "bonds_broken": "1 Ga–O"}, "trapped_electrons'_Kohn–Sham_level_eV": {"r²SCAN": -1.54, "HSE06": -2.24, "DD-PBE0": -3.29, "HISS": -2.93, "HSE06, relaxed": -2.3}, "formation_energy_eV": {"r²SCAN": 4.52, "HSE06": 4.71, "DD-PBE0": 5.28, "HISS": 5.47, "HSE06, relaxed": 4.72}, "of_which_the_images'_correction_in_r²SCAN_eV": 0.14}, {"charge": "0", "starting_structures": "27", "trapped_electrons": {"in_a_bond_whose_level_is_mixed_with_r²SCAN's_highest_valence_state,_or_lies_under_it": "Ga with 3 O (and gains 0.64 e), Ga with 3 O (and gains 0.55 e)", "closest_of_those_metals": "Ga–Ga at 2.46 Å, against 3.15 in the perfect film"}, "film's_change": {"furthest_move": "Ga by 1.38 Å", "move_over_0.5_Å": "5 Ga and 5 O", "bonds_broken": "5 Ga–O", "bonds_made": "3 Ga–O"}, "atoms_within_3.5_Å_xyz": "Ga -0.31 -1.08 0.75; Ga 1.64 0.00 -0.30; O -1.40 -0.75 -0.82; Ga -1.36 1.10 -0.97; O -1.25 1.97 0.71; O 1.78 1.94 -0.17; O -1.57 -0.46 2.10; O 0.05 1.76 -2.08; O 1.86 -0.36 -2.15; O -0.70 -2.85 1.22; Ga -1.81 1.36 2.45; O 3.43 0.13 0.53", "trapped_electrons'_Kohn–Sham_level_eV": {"HSE06": -2.77, "DD-PBE0": -3.83, "HISS": -3.49, "HSE06, relaxed": -2.88}, "formation_energy_eV": {"r²SCAN": 3.31, "HSE06": 3.11, "DD-PBE0": 3.19, "HISS": 3.43, "HSE06, relaxed": 3.08}}], "level_(+2/0)_from_the_conduction_edge_eV": {"r²SCAN": -0.37, "HSE06": -0.72, "DD-PBE0": -1.24, "HISS": -1.23, "HSE06, relaxed": -0.77}, "stable_charge_at_the_conduction_edge,_before_any_hop": {"r²SCAN": "0", "HSE06": "0", "DD-PBE0": "0", "HISS": "0", "HSE06, relaxed": "0"}, "those_methods_agree_on_it": true, "levels_with_every_charge_at_the_chosen_site_eV": {"(+2/0)": {"r²SCAN": -0.76, "HSE06": -1.13, "DD-PBE0": -1.65, "HISS": -1.66, "HSE06, relaxed": -1.18}, "(+2/+1)": {"r²SCAN": -0.3, "HSE06": -0.66, "DD-PBE0": -1.21, "HISS": -1.27, "HSE06, relaxed": -0.71}, "(+1/0)": {"r²SCAN": -1.22, "HSE06": -1.6, "DD-PBE0": -2.09, "HISS": -2.04, "HSE06, relaxed": -1.64}}, "correlation_energy_U_there,_the_second_electron's_level_less_the_first's_eV": {"r²SCAN": -0.92, "HSE06": -0.94, "DD-PBE0": -0.88, "HISS": -0.77, "HSE06, relaxed": -0.93}, "notes": ["At charge +2, the film doesn't go back once the defect is undone, but in r²SCAN stays 0.10 eV over where it began.", "At charge +1, the program warns of unconfirmed_state in HSE06, DD-PBE0, HISS and relaxed HSE06.", "At charge 0, the film doesn't go back once the defect is undone, but in r²SCAN stays 0.30 eV over where it began."], "note_on_the_runs": "A run of rough relaxations has up to four, with the time of all and the steps of the longest.", "run_times": ["rough r²SCAN relaxations of a search, in our DFT code, 41 runs (173 to 174 atoms): 76 to 3,602 s each on 4 vCPUs (AMD EPYC, Intel Xeon).", "relaxations with a learned potential, and not DFT, 2 runs (173 atoms): 6 s each on one shared H100.", "r²SCAN relaxation and single point, in our DFT code, 7 runs (173 to 174 atoms): 167 to 840 s each on 8 vCPUs (AMD EPYC, Intel Xeon).", "single points in HSE06, DD-PBE0, HISS, with the search for lower states, in our DFT code, 4 runs (173 atoms): 44 to 182 s each on one H100.", "HSE06 relaxation and single point, in our DFT code, 4 runs (173 atoms): 21 to 87 s each on one H100.", "the molecule O₂ in each method, in our DFT code (2 atoms): 68 s on one H200.", "r²SCAN force constants by finite differences, in our DFT code (174 atoms): 609 s on 8 vCPUs (Intel Xeon).", "single points in HSE06, DD-PBE0, HISS, with the search for lower states, in our DFT code (174 atoms): 970 s on 16 vCPUs (AMD EPYC).", "HSE06 relaxation and single point, in our DFT code (174 atoms): 1,206 s on 16 vCPUs (Intel Xeon).", "single points in r²SCAN, HSE06, DD-PBE0, HISS, with the search for lower states, in our DFT code (174 atoms): 3,591 s on 32 vCPUs (AMD EPYC).", "single points in HSE06, with the search for lower states, in our DFT code (174 atoms): 40 s on one H100."]}